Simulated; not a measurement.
{"formula": "Bi2PdO4", "space_group": "P4/ncc", "property": "infrared spectrum", "method": {"name": "r²SCAN, from the harmonic vibrations at Γ and the Born charges", "program": "dft", "known_error": "In our tests of r²SCAN on 200 measured infrared and Raman lines of 41 crystals, half of the frequencies were within 1.6% and nine in ten within 7%, soft ones worst, but no intensity was compared with a measurement."}, "notes": ["By symmetry, the optical modes are 5A1g + 5B1g + 4B2g + 11Eg, seen in Raman spectra alone; 5A2u + 10Eu, seen in infrared spectra alone; and 5A1u + 6A2g + 5B1u + 4B2u, seen in neither.", "Only a few kinds of bond are examined in naming a mode's motion, so it may also stretch others.", "The lines are at their harmonic, transverse frequencies. Stability away from Γ wasn't calculated. Intensities are areas, averaged over directions and for a mole of the formula as it's written. A relative one has the largest as 100, and is null where symmetry forbids the line. Brackets give the direction of the field that is absorbed. Only the main shares of the kinetic energy are given.", "The values leave out spin–orbit coupling."], "caution": "Some of these results are doubtful; see the notes after them.", "values": {"infrared_active_lines": 15, "strongest_line_cm-1": null}, "structure": {"origin_choice": 2, "cell": {"a": 8.654, "c": 5.948}, "sites": [["Bi", "8f", 0.0787, 0.9213, 0.25], ["Pd", "4c", 0.25, 0.25, 0.0811], ["O", "16g", 0.0432, 0.1406, 0.0879]], "relaxed_in": "r²SCAN", "starting_structure": "a measured one from the Crystallography Open Database"}, "ground_state": {"method": "r²SCAN", "program": "dft", "energy_above_hull_meV_per_atom": 0, "magnetic_order": "none"}, "notes_on_the_results": {"notes": ["In r²SCAN the gap is only 0.26 eV, under the 0.3 eV that we ask of an infrared spectrum. So the spectrum's numbers are only as calculated, and none but the number of lines counts as a value.", "The Born charges, as means over directions and each element's atoms, are 4.03 for Bi, 1.35 for Pd and −2.35 for O. A line's dipole needn't follow from the mean Born charges, since their principal values run from 2.64 to 4.84 for Bi, from −0.11 to 2.07 for Pd and from −3.07 to −1.35 for O.", "The remaining notes are on the crystal's structure and ground state.", "The ground state's band edges weren't searched for again with spin–orbit coupling, so its gap with that may be too wide.", "In r²SCAN, a gap as narrow as this crystal's is often half the real one, or less."]}, "run_times": {"this_property": ["r²SCAN DFPT Γ-point phonons, permittivity and Born charges with their ground state (28 atoms, 54 k-points, further k-points of its own for the field's response): 3.5 min on 16 vCPUs (AMD EPYC)."]}}